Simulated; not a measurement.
{"step": "Rh(PF3)2* → Rh(PF3)* + PF3*", "face": "MnP-type RhSi(011)", "about": "Part of a network of reactions for the thermal atomic layer deposition of RhSi on itself. The slab was cut from the crystal at rev-vdW-DF2's lattice (a = 5.570, b = 3.107, c = 6.393 Å), and is 7.0 Å thick, with its lowest 50% of atoms held and Si outermost. In rev-vdW-DF2 it had the lowest surface energy of 38 endings of 9 low-index faces that aren't polar, each in its smallest cell, at chemical potentials midway between those of the film's equilibria with its two neighbouring solids. In rev-vdW-DF2's tests of this slab with Cl, CO and an adatom, a finer k-mesh than the energies' moved an energy of adsorption by up to 0.02 eV (1.2%), and more held layers by 0.05 eV (3.8%), where the percentages are of those energies' mean size. The film is taken to be this form of the crystal, though it may grow in another, or be amorphous.", "method": "Plane-wave PAW DFT in our DFT code. rev-vdW-DF2 made the structures and vibrations, from starts that learned potentials proposed, and r²SCAN+rVV10, optB88-vdW and RPBE are single points on those structures. optB88-vdW is close kin to rev-vdW-DF2, so their agreement shows little, and RPBE has no dispersion, so it binds large fragments too weakly. A star marks what is adsorbed. Each fragment is alone in its cell on a clean face, where a film that grows is crowded and rough. Energies are electronic, with no zero-point energy unless they say so. The slab is Rh48Si48, with its lowest 48 atoms held, in a cell of 1.58 nm² by 25 Å, with a dipole correction. Its k-mesh is 2×2 shifted for structures and 2×2 shifted for energies, which are extrapolated from a Gaussian smearing of 0.2 eV. Each energy had a search for lower electronic states. rev-vdW-DF2's also tested for a magnet, and the other methods have spin only where it found one. Wavenumbers are with the slab held still, so by the reduced mass the stretch of a bond to one of its atoms is too low, by up to about half where that atom is much the lighter. Reactants and products are each at their lowest found, and apart, from runs that aren't among those timed here. Atoms count as bonded within 1.22 times the sum of their covalent radii plus 0.1 Å, and hollows of different stacking aren't told apart.", "search": "The learned potential PET-MAD began 18 scans and 40 guesses with the bonds half made, and refined the lowest, which it also tried at 24 other places. Another learned potential climbed from 32 copies of the lowest tops. DFT tried 4 of the lowest paths, and a lower one may exist. Moves between sites and conformers are taken to be faster than the step. One calculator jumped between all these structures, which is the likely cause of any warning on its trajectory's energy.", "known_errors": ["Against 15 barriers of small molecules on Ru, Rh, Ir and NiAl, derived from measurements (three are those of functionals that match molecular beams, one of them RPBE), the mean absolute error was 0.41 eV (46% of the mean size) in rev-vdW-DF2, 0.50 (55%) in r²SCAN+rVV10, 0.35 (39%) in optB88-vdW and 0.16 (18%) in RPBE. On average rev-vdW-DF2 put the 7 from the gas 0.56 eV (77%) too low, the 5 splittings on the surface 0.29 eV (31%) too low and the 3 recombinations 0.28 eV (22%) too high. In rev-vdW-DF2, 29 differences between them of over 0.2 eV (0.87 on average) were 58% off, and 86% had the right sign. So rev-vdW-DF2 missed our pass mark (0.2 eV and 25%, with differences under 50% off and 85% right in sign). RPBE met it. Trends between faces are barely tested. No measured case had a halogen, a precursor or a large ligand, or was on Mo or a silicide.", "In all 26 whole reactions that were checked against tabulated enthalpies (of metal halides, carbonyls and RuO₄), all four methods put the way from the gaseous precursor to the film too far uphill, by a mean 1.6 to 1.9 eV a molecule (47% to 57% of the mean size). Their spread doesn't show this error, and how it's shared among the steps is unknown.", "A random 162 steps were searched again on PET-MAD alone, about three times as hard and from another seed. In rev-vdW-DF2 its top was over 0.1 eV lower (about 14% of a typical barrier) in 24, and that much higher in 11. Only 10 of the lower ones were converged saddles that lead to the products, and those were at most 0.5 eV lower.", "As a test of the program alone, VASP made r²SCAN+rVV10 single points on the same structures for 1099 steps of smaller fragments without spin. Its barriers differed from our DFT code's by a mean 0.004 eV (0.6% of their mean size), and by at most 0.03."], "outcome": "The top is a saddle that was converged on DFT's forces, with a negative curvature along its mode. DFT relaxations from its two sides gave the structures before and after it. Those could stop at 0.05 eV/Å, so either may be a shelf and no true minimum.", "top_above_the_reactants_eV": {"rev-vdW-DF2": 1.4, "r²SCAN+rVV10": 1.55, "optB88-vdW": 1.37, "RPBE": 1.44, "range": "0.18 eV, 12% of their mean size (0.18 eV without RPBE)"}, "reaction_energy_eV": {"rev-vdW-DF2": 0.59, "r²SCAN+rVV10": 0.71, "optB88-vdW": 0.56, "RPBE": 0.5, "range": "0.21 eV, 36% of their mean size (0.15 eV without RPBE)", "signs": "agree"}, "rates": {"about": "By transition-state theory, at kT/h over the highest in free energy of the top and the two sides, with no tunnelling, diffusion or count of equivalent paths. Where two fragments meet, a constant is per site, and is to be multiplied by both coverages. The adsorbate's atoms vibrate harmonically on a rigid slab, with imaginary modes and those under 50 cm⁻¹ raised to that, which understates the entropy of what is loosely bound.", "°C": [200, 300, 400], "forward": {"rev-vdW-DF2_zero_point_change_to_the_top_eV": -0.04, "rev-vdW-DF2_prefactor_over_the_top_at_300_°C_per_s": "4.1e+12", "log10_rate_constant_per_s": {"rev-vdW-DF2": [-1.9, 0.7, 2.5], "r²SCAN+rVV10": [-3.5, -0.7, 1.3], "optB88-vdW": [-1.6, 0.9, 2.7], "RPBE": [-2.4, 0.3, 2.1], "range": [1.9, 1.6, 1.4], "range_without_RPBE": [1.9, 1.6, 1.4]}}, "backward": {"rev-vdW-DF2_zero_point_change_to_the_top_eV": -0.03, "rev-vdW-DF2_prefactor_over_the_top_at_300_°C_per_s": "2.3e+12", "log10_rate_constant_per_s": {"rev-vdW-DF2": [4.0, 5.5, 6.5], "r²SCAN+rVV10": [3.6, 5.2, 6.3], "optB88-vdW": [4.1, 5.5, 6.6], "RPBE": [2.6, 4.3, 5.5], "range": [1.5, 1.2, 1.1], "range_without_RPBE": [0.5, 0.3, 0.3]}}}, "in_rev-vdW-DF2": {"apart": {"Rh(PF3)2*": "Rh to 4 Rh and 2 Si", "Rh(PF3)*": "Rh to 4 Rh and 2 Si", "PF3*": "P to 1 Rh"}, "along_the_path": {"before": {"eV_against_the_top_on_the_structures_mesh": -1.38, "parting_Rh1–P3_Å": 2.19, "bonded": "Rh to 4 Rh and 2 Si"}, "top": {"eV_against_the_top_on_the_structures_mesh": 0.0, "parting_Rh1–P3_Å": 3.66, "bonded": "Rh to 4 Rh and 2 Si; P to 2 Rh"}, "after": {"eV_against_the_top_on_the_structures_mesh": -0.63, "parting_Rh1–P3_Å": 5.01, "bonded": "Rh to 4 Rh and 2 Si; P to 1 Rh"}}, "at_the_top": {"bonds_to_the_slab_Å": {"Rh1–Si(s)": [2.27, 2.5], "Rh1–Rh(s)": [2.73, 2.85, 2.95, 2.97], "P3–Rh(s)": [2.44, 2.6]}, "own_bonds_Å": {"F2–P3": 1.6, "P3–F4": 1.64, "P3–F5": 1.6, "Rh1–P7": 2.17, "F6–P7": 1.58, "P7–F8": 1.58, "P7–F9": 1.59}, "bader_charge_e": -0.58, "bader_charges_e": {"Rh1": -0.41, "F2": -0.8, "P3": 2.23, "F4": -0.8, "F5": -0.8, "F6": -0.79, "P7": 2.4, "F8": -0.81, "F9": -0.81}, "work_function_eV": {"clean": 4.84, "with_it": 5.15}, "d_band_centre_of_the_bonded_atoms_when_clean_eV": -2.07, "largest_move_of_a_slab_atom_Å": 0.37, "wavenumbers_cm-1": "67i 15 43 49 51 66 101 116 135 136 150 176 193 212 267 311 344 348 351 461 491 640 738 762 793 805 814", "structure_Å": "Rh1 0.00 0.00 1.04; F2 -3.33 -2.13 2.53; P3 -2.27 -2.83 1.56; F4 -0.95 -2.27 2.36; F5 -2.18 -4.22 2.34; F6 0.80 0.68 4.03; P7 0.87 1.27 2.56; F8 0.21 2.68 2.88; F9 2.37 1.77 2.62; Si(s) 0.10 -0.05 -1.46; Rh(s) 0.27 2.30 -0.79; Rh(s) 0.82 -2.24 -0.74; Rh(s) -1.87 -1.29 -0.49; Rh(s) 2.37 0.37 -0.50; Si(s) -1.77 1.19 0.25; Rh(s) -3.47 -3.62 -0.42"}}, "run_times": ["a search for a fragment's poses with the learned potential PET-MAD (105 atoms): 799 s on 16 vCPUs (AMD EPYC).", "a search for a step's saddles with the learned potential PET-MAD (105 atoms): 1,044 s on 16 vCPUs (AMD EPYC).", "rev-vdW-DF2 search for a saddle and its ends in our DFT code, with the learned potential PET-MAD choosing the steps, 2 runs (105 atoms): 921 to 1,477 s each on 16 vCPUs (AMD EPYC).", "rev-vdW-DF2 relaxation of a slab in our DFT code (96 atoms): 34 s on 16 vCPUs (AMD EPYC).", "rev-vdW-DF2 single point on a slab in our DFT code, with a search for lower electronic states, 3 runs (96 to 105 atoms): 30 to 376 s each on 16 vCPUs (AMD EPYC, Intel Xeon).", "r²SCAN+rVV10 single point on a slab in our DFT code, with a search for lower electronic states, 2 runs (96 to 105 atoms): 138 to 202 s each on 16 vCPUs (AMD EPYC, Intel Xeon).", "optB88-vdW single point on a slab in our DFT code, with a search for lower electronic states, 2 runs (96 to 105 atoms): 26 to 146 s each on 16 vCPUs (AMD EPYC, Intel Xeon).", "RPBE single point on a slab in our DFT code, with a search for lower electronic states, 2 runs (96 to 105 atoms): 19 to 37 s each on 16 vCPUs (AMD EPYC, Intel Xeon).", "searches for saddles and their ends with a learned potential, and not DFT (105 atoms): 11 s on one shared H100.", "rev-vdW-DF2 force constants of an adsorbate by finite differences in our DFT code, 2 runs (105 atoms): 596 to 765 s each on 16 vCPUs (AMD EPYC)."]}